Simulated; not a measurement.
{"formula": "V3Ni20B6", "space_group": "Fm-3m", "property": "electric field gradients and quadrupole couplings", "method": {"name": "r²SCAN", "program": "our DFT code", "known_error": "In our tests on 74 crystals, none a known magnet or with a U, 83 quadrupole couplings lay typically 10% from the measured ones, but small ones can be far off, and in four salts with nearly degenerate d orbitals Fe's Mössbauer splittings were mostly 1.6 to 3 times too large."}, "notes": ["The gradients are for atoms at rest. Vzz is the tensor's principal value of largest size. A coupling is the size of eQVzz/h, for the isotope's tabulated quadrupole moment Q (Stone, IAEA, INDC(NDS)-0833, 2021). A site's number counts its element's sites in the structure's order.", "The gradients are those of the magnetic state, whose order, uneven filling of the orbitals or slight distortion can give a site a gradient or an asymmetry that the structure's symmetry forbids. Where it makes a site's atoms differ, the largest is given. An NQR line leaves out the hyperfine field of that order, which would split it."], "caution": "Some of these results are doubtful; see the notes after them.", "values": {"sites": {"V1": {"Vzz_1e21_V_per_m2": 0.0}, "V2": {"Vzz_1e21_V_per_m2": 0.0}, "Ni1": {"Vzz_1e21_V_per_m2": 6.54, "asymmetry": 0.0, "isotope": "61Ni", "quadrupole_coupling_size_MHz": 25.6, "highest_NQR_line_MHz": 12.8}, "Ni2": {"Vzz_1e21_V_per_m2": 1.16, "asymmetry": 0.33, "isotope": "61Ni", "quadrupole_coupling_size_MHz": 4.54, "highest_NQR_line_MHz": 2.31}, "B": {"Vzz_1e21_V_per_m2": 0.29, "asymmetry": 0.0, "Vzz_axis": "along ⟨100⟩", "isotope": "11B", "quadrupole_coupling_size_MHz": 0.281, "highest_NQR_line_MHz": 0.141}}}, "structure": {"cell": {"a": 10.363}, "sites": [["V", "4a", 0, 0, 0], ["V", "8c", 0.25, 0.25, 0.25], ["Ni", "32f", 0.3814, 0.3814, 0.3814], ["Ni", "48h", 0, 0.1701, 0.1701], ["B", "24e", 0.2689, 0, 0]], "relaxed_in": "r²SCAN", "starting_structure": "a calculated one from the Materials Project"}, "ground_state": {"method": "r²SCAN", "program": "our DFT code", "energy_above_hull_meV_per_atom": 0, "magnetic_order": "ferromagnetic", "kind_of_order_is_decided_in_this_method": false}, "notes_on_the_results": {"notes": ["Among the atoms of B, Vzz lies along 3 different directions.", "By Löwdin's projections, B's p orbital along the axis of Vzz holds 0.97 electrons, and the two across it 1.00 each on average. These counts move charge from anions to cations, so they compare only between sites with like neighbours, and to about 0.03 electron. In our tests an imbalance of under 0.2 electron followed the gradient poorly.", "The gradient at Ni1 and Ni2 is less sure than the known error says. In our repeats of gradients over 0.3 × 10²¹ V/m² that passed our other checks, our DFT code's and VASP's sizes differed by over a quarter at 17 of 48 sites of Ni and 12 of 44 of Ir, against 4% of all others.", "At Ni1 and Ni2, a coarser mesh of k-points may change the gradient by up to a quarter, or by 0.04 × 10²¹ V/m² where it is small.", "The remaining notes are on the crystal's structure and ground state.", "The magnetic order is undecided, since the lowest states are too close to rank with confidence. DFT often gives a metal weak moments that the real one lacks, so this one's may not be real."]}, "run_times": {"this_property": ["Our DFT code, r²SCAN single point with electric field gradients, 2 runs (29 atoms, spin-polarised): 78 s (7×7×7 k-mesh) and 80 s (6×6×6 k-mesh) on 16 vCPUs (AMD EPYC).", "Our DFT code, r²SCAN single point (29 atoms, 432 k-points, spin-polarised): 91 s on 16 vCPUs (AMD EPYC).", "Together these used 66 vCPU-minutes."]}}